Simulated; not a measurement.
{"formula": "V2Pd9Ag", "space_group": "P4/mmm", "property": "magnetocrystalline anisotropy and orbital moments", "method": {"name": "r²SCAN with spin–orbit coupling, in the projected form, by second variation, summed by tetrahedra", "program": "dft", "known_error": "On 20 ferromagnetic metals in our tests, given their measured structures and orders, it had the measured easy direction for 16 and the anisotropy constant within a factor of two for 10, but another order can reverse its sign. r²SCAN has no unique form for spins that can tilt. On 60 random magnets with small cells, in the DFT code but with smearing, older PAW data and coarser k-meshes, the spin–orbit part in its multicollinear form, which we trust less, differed from the projected form's by a median of 21%, and had the other sign for 6. In the projected form, second variation came within 10% of self-consistent runs for 56 of the 58 of those that had both."}, "notes": ["The anisotropy is for 0 K, and includes the dipolar energy. We haven't tested the orbital moments against measurements.", "The remaining notes are on the crystal's structure and ground state.", "r²SCAN can give a metal moments that are too large, or that the real one lacks, and can choose the wrong order."], "values": {"anisotropy_constant_MJ_per_m3": -0.017, "anisotropy_energy_meV_per_magnetic_atom": -0.0096, "easy_plane_at_right_angles_to": "c", "direction_is_clear_of_the_k_point_error": false, "orbital_moments_μB": {"spins along c": {"V": 0.007}, "spins along a": {"V": 0.013}}}, "structure": {"cell": {"a": 3.889, "c": 11.763}, "sites": [["V", "2g", 0, 0, 0.3295], ["Pd", "1c", 0.5, 0.5, 0], ["Pd", "2e", 0, 0.5, 0.5], ["Pd", "2h", 0.5, 0.5, 0.3388], ["Pd", "4i", 0, 0.5, 0.1769], ["Ag", "1a", 0, 0, 0]], "relaxed_in": "r²SCAN", "starting_structure": "a calculated one from the Alexandria database"}, "ground_state": {"method": "r²SCAN", "program": "dft", "energy_above_hull_meV_per_atom": 5, "magnetic_order": "antiferromagnetic"}, "notes_on_the_results": {"notes": ["In the calculated order, spins are opposed in all of the V–V pairs at 3.89 Å and in all at 4.01 Å. The real crystal's pattern can be another.", "Spin–orbit coupling is added to the collinear state by second variation. In r²SCAN the spin moments within atomic spheres are V ±1.59 μB.", "The spins come out lying in the plane at right angles to c. Along c they cost 0.0096 meV per magnetic atom more, so K = −0.0173 MJ/m³, to within about 0.0222 from the k-points and how they are summed. K is too near its error, so which direction is easier isn't settled.", "In meV per magnetic atom, the energy along a less that along c is made of −0.0277 from spin–orbit coupling in second variation with smearing, +0.0154 from removing the smearing and +0.0027 from the dipolar fields between the atoms (without a sample's shape). Half the change in each element's spin–orbit energy is V +0.0109, Pd −0.0229, Ag −0.0214. That splits what two elements cause together equally between them, and would add up to the first part if second order were exact. The shares leave out what removing the smearing adds, so they are at best a rough guide to which element causes the anisotropy.", "Orbital moments are means over a site's atoms, projected on orthogonalised (Löwdin) atomic orbitals, in second variation, and positive where parallel to the atom's spin.", "The dipolar part is summed over the spin density of the run without spin–orbit coupling. It leaves out each atom's field on itself, taking an atom to be all the points that lie nearest to it. With touching spheres as the atoms, it would be +0.0029 meV per magnetic atom, in place of +0.0027.", "In its projected form, r²SCAN sees the spin density only along the direction that is being tested, so a tilt of the spins away from that direction has no exchange field.", "The finest k-mesh has 1,024 points. The directions' energies are summed on it by tetrahedra, which have no smearing but converge more slowly with the k-mesh. The density, the spin and orbital moments and the elements' shares have a Gaussian smearing of 0.1 eV. The PAW data and the cutoff, of 462 eV, are the defaults of the DFT code."]}, "run_times": {"this_property": ["r²SCAN single point (24 atoms, 128 k-points, spin-polarised): 52 s on 8 vCPUs (Intel Xeon).", "NumPy and SciPy, dipolar sum over the spin density: 12 s on 8 vCPUs (Intel Xeon).", "r²SCAN single point with force-theorem magnetic anisotropy, continued from the converged state, 2 runs (24 atoms, 128 k-points, spin-polarised): 1.9 min and 6.1 min (1,024-point k-mesh for the non-self-consistent bands) on 8 vCPUs (Intel Xeon).", "Together these used 72 vCPU-minutes."]}}